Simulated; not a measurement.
{"formula": "Ir2Al5", "space_group": "P6_3/mmc", "property": "surface energy and work function", "of": {"face": "(0 0 0 1)", "termination": "half a plane of Al, with 3 Al at 0.50 Å beneath it as cut"}, "method": {"name": "r²SCAN on a slab", "program": "dft", "known_error": "In our r²SCAN tests, work functions were 0.2 eV too low on average and up to 0.7 (37 faces of 16 crystals), and five elements' mean surface energies within 21% of measurement; compounds' are untested."}, "notes": ["The surface stress is rough: in our test on one face of a metal, it went from 0.8 to 1.9 N/m with the mesh and the thickness.", "The cut leaves half of one plane on each side, and a face that ends in a whole plane can have very different values.", "The cut breaks 38.1 Al–Al (2.66 to 3.15 Å) and 16.3 Ir–Al (2.58 to 2.67 Å) bonds per nm², for the two new faces together.", "The slab is bare and stoichiometric. A learned potential (PET-OMat) chose its cut and starting positions, from which r²SCAN relaxed it. A reconstruction may have been missed, and no other thickness was tried.", "The values leave out spin–orbit coupling."], "values": {"surface_energy_J_per_m2": 1.46, "work_function_eV": 3.82, "tensile_surface_stress_averaged_over_directions_N_per_m": 0.4, "outer_atoms_move_out_from_slab_middle_A": {"Al": -0.04}}, "structure": {"cell": {"a": 7.978, "c": 7.836}, "sites": [["Ir", "2c", "1/3", "2/3", 0.25], ["Ir", "6h", 0.8683, 0.7366, 0.25], ["Al", "2a", 0, 0, 0], ["Al", "6h", 0.5252, 0.0504, 0.25], ["Al", "12k", 0.1891, 0.3782, 0.0636]], "relaxed_in": "r²SCAN", "starting_structure": "a guess, made by putting other elements into another crystal's structure, and relaxing or resizing it with learned potentials", "slab": {"atoms": 112, "thickness_A": 15.7, "surface_cell": {"a": 7.98, "b": 13.82, "gamma": 90.0}}}, "ground_state": {"method": "r²SCAN", "program": "dft", "energy_above_hull_meV_per_atom": 0, "magnetic_order": "none"}, "notes_on_the_results": {"notes": ["Another cut of this face gives 1.48 J/m², as the mean of its two sides."]}, "run_times": {"this_property": ["The learned potential PET-OMat, first guess at the structure, which DFT may not use (28 atoms): 13 s on 4 vCPUs (AMD EPYC).", "The learned potential PET-OMat, screening and relaxations of candidate slabs, 4 runs: from 2.1 min (at most 112 atoms, 1 face) to 5.4 min (at most 112 atoms, 9 faces) on 16 vCPUs (AMD EPYC), summing to 13 min.", "r²SCAN relaxation in a fixed cell, 6 runs (cell with vacuum): from 49 s (56 atoms, 25 k-points, 6 steps) to 8.0 min (112 atoms, 12 k-points, 8 steps) on 16 vCPUs, summing to 15 min.", "r²SCAN single point, 11 runs: from 20 s (28 atoms, 441 k-points) to 4.4 min (112 atoms, 20 k-points, cell with vacuum) on 16 vCPUs, summing to 23 min.", "Together these used 14 vCPU-hours.", "These runs were for 6 cuts of its faces together."]}}